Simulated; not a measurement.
{"formula": "Ti2Sn3", "space_group": "Cmce", "property": "vacancy", "of": {"defect": "Ti vacancy", "site": ["Ti", "8f", 0, 0.0807, 0.5472], "charge": 0}, "method": {"name": "r²SCAN supercell, relaxed in a fixed cell", "program": "dft", "known_error": "In 25 pure metals the vacancy's energy was 0.3 eV from the measured one on average and up to 1.1 eV off; no alloy or metallic compound was checked, and of magnetic compounds only two oxides, whose O vacancies were 0.3 and 0.9 eV too high."}, "notes": ["It is in a supercell of 80 atoms that repeats every 12.6 Å.", "In the compound the chemical potential of Ti is at most its element's, and wherever it is lower, the vacancy costs less by as much.", "An element's sites are numbered in the order in which the structure lists them.", "The values leave out spin–orbit coupling."], "caution": "Some of these results are doubtful; see the notes after them.", "values": {"formation_energy_with_its_atom_put_in_its_element_eV": 1.96, "the_same_with_no_atom_moved_eV": 2.24, "element_as": "ω-Ti (space group P6/mmm, lower in r²SCAN than its usual form)", "change_of_net_moment_muB": null}, "structure": {"cell": {"a": 5.967, "b": 19.99, "c": 7.022}, "sites": [["Ti", "8e", 0.25, 0.1631, 0.25], ["Ti", "8f", 0, 0.0807, 0.5472], ["Sn", "8e", 0.25, 0.0202, 0.25], ["Sn", "8f", 0, 0.1213, 0.9263], ["Sn", "8f", 0, 0.2244, 0.5713]], "relaxed_in": "r²SCAN", "starting_structure": "a measured one from the Crystallography Open Database"}, "ground_state": {"method": "r²SCAN", "program": "dft", "energy_above_hull_meV_per_atom": 0, "magnetic_order": "none"}, "notes_on_the_results": {"notes": ["Of the sites that DFT relaxed, the cheapest is Ti2.", "Relaxing moves the nearest atoms: 8 Sn by between 0.17 Å inwards and 0.03 Å outwards; 3 Ti by 0.06 Å outwards on average.", "A learned potential (PET-OMat) gave DFT its first guesses, and found no other low minimum by pushing the atoms around this vacancy. Also relaxed: Ti1, 0.17 eV higher (its largest move is Sn's 0.40 Å).", "It came out with a moment of 1.0 μB, which isn't settled, since r²SCAN gives false moments to some non-magnetic metals."]}, "run_times": {"this_property": ["The learned potential PET-OMat, relaxations of a supercell with a vacancy (79 atoms, 2 defect positions): 37 s on 16 vCPUs (Intel Xeon).", "r²SCAN relaxation in a fixed cell, 5 runs (12 k-points): from 11 min (80 atoms, 3 steps) to 61 min (79 atoms, spin-polarised, 4 steps) on 16 vCPUs, summing to 2.3 h.", "r²SCAN single point, 10 runs: from 47 s (20 atoms, 420 k-points) to 32 min (79 atoms, 12 k-points, spin-polarised) on 16 vCPUs, summing to 3.4 h.", "r²SCAN single point (20 atoms, 48 k-points): 16 s on 4 vCPUs (AMD EPYC).", "r²SCAN single point (79 atoms, 105 k-points, spin-polarised): 2.5 h on 32 vCPUs (Intel Xeon).", "Together these used 172 vCPU-hours.", "Its runs, timed or not, include those on the perfect crystal, but not any shared ones behind its element's energy."]}}